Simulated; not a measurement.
{"formula": "TlSn2(PO4)3", "space_group": "R-3c", "property": "relaxed structure and formation energy", "method": {"name": "r²SCAN", "program": "our DFT code", "known_error": "On oxides and halides in our tests, it missed measured formation enthalpies by 0.07 eV per atom and volumes by 1% on average. Its competing phases and elements may have used any of our builds. Put on one zero, their energies agreed within 0.13 meV per atom in nine of ten, but about one magnetic run in fifty ended in another state."}, "notes": ["The values with spin–orbit coupling rest on a further run, with no atom moved. All the others leave it out. In our tests on six compounds, our DFT code and VASP differed by 0.01 eV per atom on average in the coupling's effect on the formation energy.", "The hull is built from a list of measured and predicted phases of these elements, in the same method. Most of those were relaxed by a learned potential and then loosely by DFT, which in a few left the potential's cell as it was.", "Without spin–orbit coupling, which lowers free atoms of Tl, Pb, Bi and Po, the cohesive energy is too high.", "A label such as O1 counts that element's sites, in the structure's order.", "The gap in r²SCAN is typically 20 to 30% too narrow, by our tests."], "caution": "Some of these results are doubtful; see the notes after them.", "values": {"formation_energy_eV_per_atom": -2.15, "energy_above_hull_meV_per_atom": 6, "cohesive_energy_eV_per_atom": 5.09, "band_gap_eV": 4.14, "gap_is_direct": true, "least_direct_gap_eV": 4.14, "density_g_per_cm3": 4.8, "volume_Å3_per_atom": 13.96, "magnetic_order": "none", "formation_energy_with_spin_orbit_eV_per_atom": -2.136, "band_gap_with_spin_orbit_eV": 4.14, "least_direct_gap_with_spin_orbit_eV": 4.14, "dimensions_of_bonding": 3, "is_polar": false, "nearest_neighbours_Å": {"P–O": 1.53, "Sn–O": 2.02, "Tl–O": 2.88}, "neighbours": {"Tl": "12 O (6 at 2.88 and 6 at 3.40 Å)", "Sn": "6 O (3 at 2.02 and 3 at 2.03 Å) [SnO₆ octahedron, angles 84 to 98°]", "P": "4 O at 1.53 Å", "O1": "1 P at 1.53 Å, 1 Sn at 2.03 Å (P–O–Sn 156°) and 1 Tl at 2.88 Å", "O2": "1 P at 1.53 Å, 1 Sn at 2.02 Å (P–O–Sn 142°) and 1 Tl at 3.40 Å"}, "shortest_distances_of_other_pairs_Å": {"Tl–P": 3.65, "Tl–Sn": 3.7}, "lowest_mixture_of_other_formulas": [{"formula": "SnP2O7", "space_group": "P-1", "share_of_atoms": 0.556, "formation_energy_eV_per_atom": -2.238, "structure_is_from": "the Materials Project"}, {"formula": "Tl2Sn(PO4)2", "space_group": "P-3", "share_of_atoms": 0.361, "formation_energy_eV_per_atom": -2.011, "structure_is_by_analogy": true}, {"formula": "SnO2", "space_group": "P4_2/mnm", "share_of_atoms": 0.083, "formation_energy_eV_per_atom": -1.869, "structure_is_from": "the Materials Project"}], "energy_above_that_mixture_meV_per_atom": -25}, "structure": {"cell": {"a": 8.493, "c": 24.133}, "sites": [["Tl", "6b", 0, 0, 0], ["Sn", "12c", 0, 0, 0.1532], ["P", "18e", 0.2863, 0, 0.25], ["O", "36f", 0.0257, 0.1972, 0.8999], ["O", "36f", 0.0664, 0.2215, 0.2005]], "relaxed_in": "r²SCAN", "before_relaxation": {"source": "a calculated one from the Materials Cloud three-dimensional crystals database, as copied in the data set Massive Atomic Diversity", "space_group": "R-3c", "cell": {"a": 8.523, "c": 24.101}, "sites": [["Tl", "6b", 0, 0, 0], ["Sn", "12c", 0, 0, 0.1532], ["P", "18e", 0.2868, 0, 0.25], ["O", "36f", 0.0255, 0.1954, 0.9008], ["O", "36f", 0.0666, 0.2225, 0.1999]]}}, "notes_on_the_results": {"notes": ["A learned potential took the relaxation's first steps, and DFT finished it. Its relaxation looked for no distortion of lower symmetry, except any that an order of spins or orbitals brings. A separate calculation of its harmonic phonons, in the same method, gave an imaginary mode. That may mean that the crystal would distort at 0 K. These values are for the structure as given.", "Through its 12 O, Tl shares faces with 2 Sn, edges with 6 P, and corners with 6 Sn. Through its 6 O, Sn shares a face with 1 Tl, and corners with 3 Tl and 6 P. Through its 4 O, P shares edges with 2 Tl, and corners with 4 Sn.", "The formation energy is relative to hcp Tl, grey Sn, black P (measured enthalpies usually start from red P or else from white P, which lies higher) and O₂ molecules.", "The crystal lies 6 meV per atom above another structure of this formula, one built by analogy with a form of RbSn₂P₃O₁₂, in space group R-3. That structure has a formation energy of −2.155 eV per atom and 13.5 Å³ per atom, and is listed with 36 atoms in its primitive cell. On its own mesh of k-points, that structure's gap is 3.9 eV in r²SCAN.", "No moments survive from a start with parallel spins.", "The band gap is direct, at Γ."]}, "run_times": {"relaxation_and_ground_state": ["The learned potential PET-MAD, first guess at the structure, which DFT may not use (36 atoms): 17 s on 4 vCPUs (AMD EPYC).", "Our DFT code, r²SCAN single point, 2 runs (36 atoms): 11 s (16 k-points) and 29 s (25 k-points, spin-polarised) on 4 vCPUs (AMD EPYC).", "Our DFT code, r²SCAN relaxation, 2 runs (36 atoms): 10 s (25 k-points, 5 steps) and 16 s (108 k-points, 2 steps) on 16 vCPUs (AMD EPYC).", "Our DFT code, r²SCAN single point with band energies (36 atoms, 25 k-points, bands at 28 k-points): 15 s on 16 vCPUs (AMD EPYC).", "Our DFT code, r²SCAN single point with band energies (36 atoms, 25 k-points, bands at 3 k-points): 16 s on 4 vCPUs (AMD EPYC).", "Our DFT code, r²SCAN+SOC single point with band energies (36 atoms, 16 k-points, bands at 7 k-points): 23 s on 16 vCPUs (AMD EPYC).", "Together these used 22 vCPU-minutes."]}}